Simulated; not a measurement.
{"property": "adsorption energy", "adsorbate": "TaCl5", "adsorbate_name": "tantalum pentachloride", "adsorbate_formula": "Cl5Ta", "surface": "θ-TaN(0001), with a full layer of NH in the places of the next N", "series": ["Adsorption of the compounds MCl5 on θ-TaN(0001), with a full layer of NH in the places of the next N, changing the central atom M", "Adsorption of TaCl5 on NHx-ended nitrides, changing the nitride"], "definition": "The energy of the slab with one adsorbate, less those of the relaxed clean slab and the free adsorbate, so that a negative one means binding. It has no zero-point, thermal or spin–orbit term.", "method": "Plane-wave PAW DFT, with a dipole correction and Gaussian smearing of 0.2 eV, extrapolated to none. r²SCAN+rVV10 relaxed the slabs at a cutoff of 570 eV with a shifted 2×2 mesh, and their energies are single points with a shifted 3×3 mesh. rev-vdW-DF2 and vdW-DF2 each relaxed the lowest structure and its references again, with no search of its own (so a looser form may be lower in it) and with the slab scaled to its own lattice, at 510 eV (570 for vdW-DF2). The free adsorbate is in a box, at Γ with 0.01 eV of smearing. The DFT code's cutoffs are the middle of a smooth edge, and its single points have its search for lower electronic states. Its runs with the adsorbate are spin-polarised, with a free moment.", "slab": "The slab was cut from the bulk crystal, with 7 atomic layers, and Ta outermost on both sides. The lowest 3 are held at the bulk's places. Its cell has 48 Ta, 48 N and 12 H, and one adsorbate on one side, which is 1.12 per nm².", "search": "The learned potential PET-MAD with D3 and another learned potential proposed poses from 208 starts and 48 further moves. DFT took a few steps in 10 trials, and went on to relax 4. The search was for the whole molecule, and didn't look for its reactions, whose products may lie much lower. Starts were put in contact, so a barrier may lie between the gas and a structure here.", "known_errors": "This sort of face wasn't checked against measurements. On others r²SCAN+rVV10 mostly bound small adsorbates too strongly, with mean errors of 23% for atoms, radicals and CO on bare metals, 31% for other molecules there and 41% on bare conducting compounds. Against the RPA on its own structures, on Cu, Ru, Mo and TiN, r²SCAN+rVV10 bound molecules more strongly by 0.42 eV on average (44%, in 38 cases), and atoms and radicals by 0.45 eV (12%, in 17). rev-vdW-DF2 did so by 21% and 13%. In 70 random cases, two searches that were at least as thorough as this one differed by over 0.05 eV in five (by up to 1.2 eV, or about 50%), and in a sixth only one of them found a minimum with the molecule whole. So a lower structure is missed in a few per cent or more. In 25 cases, 1.3 to 2 times the area moved the energy by 0.02 eV on average (1%), and 0.19 at most. On ten metallic faces two more held layers moved CO's and O's energies by 0.06 eV on average (2%), and by 0.13 at most.", "notes": ["θ-TaN has the structure of WC, and isn't the usual hexagonal phase, ε. Barrier films are mostly cubic or amorphous. The full, ordered layer is an idealised ending.", "Relaxed again without the adsorbate, the slab ended magnetic, and 0.07 eV below its first state in r²SCAN+rVV10, and the energies count from that lower one."], "adsorption_energy_eV": {"r²SCAN+rVV10": -0.97, "rev-vdW-DF2": -0.79, "vdW-DF2": -0.84}, "agreement": "The 3 functionals agree on the sign. They span 0.18 eV, or 19% of r²SCAN+rVV10's value.", "log10_of_the_desorption_rate_per_s": {"about": "Only an estimate, which takes the binding energy for the barrier. Its prefactor of 1e16 per second is assumed, and could be off by two or three powers of ten. Each 0.1 eV of error in the energy is about another, and r²SCAN+rVV10 mostly binds too strongly, so the true rate is probably higher, and may lie outside the range. A reaction may come first.", "150 °C": {"r²SCAN+rVV10": 4, "range_over_the_functionals": [4, 7]}, "300 °C": {"r²SCAN+rVV10": 7, "range_over_the_functionals": [7, 9]}}, "in_r²SCAN+rVV10": {"geometry": {"about": "A bond here is a distance within 0.4 Å of the sum of two covalent radii, or 0.3 Å with H.", "binding": "No atom of it is within bonding distance of the surface, and it has no ordinary hydrogen bond.", "pair_that_comes_nearest_to_a_bond_ang": {"adsorbate Ta to surface H": 3.2}, "height_of_its_lowest_Cl_over_the_outermost_N_ang": 3.18, "its_most_changed_bonds_free_and_adsorbed_ang": {"Ta–Cl": [[2.319, 2.232], [2.267, 2.342], [2.267, 2.342], [2.267, 2.342]]}, "largest_move_in_the_slab_but_for_H_ang": {"N": 0.03}, "shortest_distance_to_its_periodic_images_ang": 5.87}, "parts_of_the_energy_eV": {"straining_the_slab": 0.02, "straining_the_adsorbate": 0.16, "between_its_periodic_images_without_the_slab": -0.01, "joining_the_two_in_those_shapes": -1.14}, "rVV10's_term_within_the_whole_eV": -0.5, "bader_charges_e": {"net_on_the_adsorbate's_atoms": -0.46}, "dipole_of_the_free_adsorbate_debye": 0.01, "work_function_clean_and_covered_eV": [2.88, 4.33], "moments_muB": {"free_adsorbate": 0.0, "clean_slab": 0.62, "slab_with_the_adsorbate": 0.49, "of_which_on_the_adsorbate_by_hirshfeld": -0.52, "largest_on_an_atom_of_the_slab": {"Ta": 0.21}}, "vibrations": {"about": "Harmonic and unscaled. The slab is fixed. Modes against the surface are rough, and those under 100 cm⁻¹ aren't listed.", "free_per_cm": [406, 405, 405, 365, 332, 188, 187, 167, 141, 141], "adsorbed_per_cm": [426, 345, 341, 340, 303, 193, 155, 154, 132, 118, 118], "change_of_zero_point_energy_on_adsorption_eV": 0.0}, "structure": {"about": "In Å, from the slab's nearest atom, with z along the outward normal.", "cell_ang": [[10.15, 0.0, 0.0], [-5.075, 8.79, 0.0], [0.0, 0.0, 32.0]], "adsorbate": ["Ta -0.04 1.60 2.81", "Cl 1.59 3.17 2.19", "Cl 1.54 -0.02 2.19", "Cl -1.66 0.03 2.18", "Cl -1.61 3.23 2.19", "Cl -0.05 1.60 5.04"], "nearest_atoms_of_the_slab": ["H 0.00 0.00 0.00", "H -2.54 4.49 0.01", "H 2.46 4.48 0.01", "H 0.00 3.15 0.00", "H 2.46 -1.34 0.01", "H -2.54 -1.34 0.01", "H -2.59 1.57 0.01", "H 2.50 1.57 0.01", "N -0.02 0.09 -1.01", "N -2.56 4.50 -1.01", "N -0.02 3.06 -1.01", "N 2.50 4.50 -1.00", "N -2.56 -1.36 -1.01", "N 2.50 -1.36 -1.00", "N -2.58 1.57 -1.00", "N 2.52 1.57 -1.00", "H -0.01 5.92 0.01", "H -0.01 -2.77 0.01"]}}, "as_the_other_functionals_relaxed_it": {"rev-vdW-DF2": {"lattice_longer_by_percent": 0.3, "binding": "No atom of it is within bonding distance of the surface. It accepts 1 hydrogen bond.", "distance_from_its_Ta_to_H_ang": 3.13}, "vdW-DF2": {"lattice_longer_by_percent": 2.7, "distance_from_its_Ta_to_H_ang": 3.32}}, "orbital_levels_from_the_vacuum_eV": {"about": "An empty level within 1.2 eV of the vacuum is left out.", "r²SCAN+rVV10": {"free_adsorbate": {"highest_filled": -8.12, "lowest_empty": -4.33}}}, "runs_below": "They are those on the slab with its adsorbate, and any that ran out of memory. The references' had like inputs, and are left out with their warnings. The first steps were stopped after six on purpose, which the DFT code can call a failure.", "run_times": ["relaxations with a learned potential, and not DFT (114 atoms): 30 s on one shared H100.", "search for poses with the learned potential PET-MAD-S 1.6.0 and D3 (114 atoms): 823 s on 16 vCPUs (Intel Xeon).", "r²SCAN+rVV10 first steps from several poses in the DFT code, 3 runs (114 atoms): 898 to 2,460 s each on 8 vCPUs (AMD EPYC, Intel Xeon).", "r²SCAN+rVV10 relaxation, 4 runs (114 atoms): 853 to 1,694 s each on 8 vCPUs (AMD EPYC, Intel Xeon).", "r²SCAN+rVV10 forces at displaced structures, for vibrations, in the DFT code (114 atoms): 4,029 s on 8 vCPUs (AMD EPYC).", "r²SCAN+rVV10 single point (114 atoms): 5,957 s on 16 vCPUs (AMD EPYC).", "run in the DFT code that needed more memory, 5 runs: 444 to 2,426 s each on 8 vCPUs (AMD EPYC, AMD EPYC 9755).", "r²SCAN+rVV10 relaxation (114 atoms): 1,118 s on 16 vCPUs (AMD EPYC).", "run in the DFT code that needed more memory, 2 runs: 4,410 to 6,388 s each on 16 vCPUs (AMD EPYC, Intel Xeon).", "r²SCAN+rVV10 single point (114 atoms): 2,560 s on 32 vCPUs (AMD EPYC).", "rev-vdW-DF2 relaxation (114 atoms): 2,045 s on 8 vCPUs (AMD EPYC 9755).", "rev-vdW-DF2 single point (114 atoms): 1,233 s on 16 vCPUs (AMD EPYC 9755).", "vdW-DF2 relaxation (114 atoms): 1,892 s on 16 vCPUs (AMD EPYC 9755).", "vdW-DF2 single point (114 atoms): 1,640 s on 16 vCPUs (AMD EPYC 9755).", "r²SCAN+rVV10 forces at displaced structures, for vibrations, in the DFT code (114 atoms): 14,604 s on 16 vCPUs (AMD EPYC 9755)."]}